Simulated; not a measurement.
{"formula": "Rb8Ga5H15", "space_group": "Fd-3", "property": "refractive index and optical absorption", "method": {"name": "r²SCAN by independent particles, moved to HSE06's gap, without excitons, local fields, phonons or spin–orbit coupling", "program": "dft", "known_error": "In our tests on 54 crystals with direct gaps over 1.2 eV, it missed the refractive index measured below the gap by 3% on average, while Abbe numbers were about a quarter too high, and absorption near the edge was often only half the measured."}, "notes": ["The onsets share the error of HSE06's gap. In our tests on 150 semiconductors to which it gave 1 to 4 eV, HSE06 missed the measured gap by 0.3 eV on average, and was up to about 1 eV too narrow in ionic ones.", "Coordinates of k are in the reciprocal axes of the conventional cell.", "The remaining notes are on the crystal's structure and ground state.", "The gap in r²SCAN is typically 20 to 30% too narrow, by our tests."], "values": {"refractive_index_at_long_wavelengths": 1.84, "electronic_permittivity": 3.39, "refractive_index_at_589_nm": 1.93, "abbe_number": 13, "onset_of_direct_absorption_at_1_per_μm_eV": 3.71, "onset_above_band_gap_eV": 0.04, "onset_of_direct_absorption_at_10_per_μm_eV": 3.81, "direct_absorption_at_589_nm_per_μm": 0, "efficiency_of_an_ideal_solar_cell_0.5_μm_thick_by_direct_absorption_percent": 0.5}, "structure": {"origin_choice": 2, "cell": {"a": 16.66}, "sites": [["Rb", "16c", 0, 0, 0], ["Rb", "48f", 0.4514, 0.125, 0.125], ["Ga", "8a", 0.125, 0.125, 0.125], ["Ga", "32e", 0.2101, 0.2101, 0.2101], ["H", "8b", 0.625, 0.625, 0.625], ["H", "16d", 0.5, 0.5, 0.5], ["H", "96g", 0.0286, 0.0688, 0.3031]], "relaxed_in": "r²SCAN", "starting_structure": "a measured one, of the deuterated compound, from the Crystallography Open Database"}, "ground_state": {"method": "r²SCAN", "program": "dft", "energy_above_hull_meV_per_atom": 9, "magnetic_order": "none"}, "notes_on_the_results": {"notes": ["Every transition is moved up by 0.43 eV, which makes the least direct gap 3.68 eV, as in HSE06. That is also its band gap, to within 0.02 eV.", "The transition across r²SCAN's least direct gap, at a point near k = (0.83, 0, 0), is weak: its Kane energy 2|p|²/m is 0.04 eV, as a mean over polarisations. The first transition at that point whose mean Kane energy is 1 eV or more lies 0.52 eV higher.", "Up to 11 eV, the mean ε₂, smoothed by 0.1 eV, has peaks of 6.3 at 5.0 eV and 4.9 at 6.6 eV."]}, "run_times": {"this_property": ["HSE06 single point with band energies (56 atoms, 2×2×2 k-mesh, bands at 2 k-points): 30 s on 32 vCPUs (AMD EPYC).", "r²SCAN single point with independent-particle optics (56 atoms, 16 k-points, 371 bands, k·p interpolation between the k-points): 2.6 min on 4 vCPUs (AMD EPYC).", "r²SCAN single point with independent-particle optics (56 atoms, 16 k-points, 1 k-point for the optics, 101 empty bands): 21 s on 16 vCPUs (AMD EPYC).", "Together these used 32 vCPU-minutes."]}}